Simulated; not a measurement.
{"formula": "Ba2Pd6ZnP", "space_group": "R-3m", "property": "relaxed structure and formation energy", "method": {"name": "r²SCAN", "program": "dft", "known_error": "On alloys and other crystals with few anions or none in our tests, it missed measured formation enthalpies by 0.05 eV per atom and volumes by 1.5% on average. Its competing phases and elements may have used any of our builds. Put on one zero, their energies agreed within 0.13 meV per atom in nine of ten, but about one magnetic run in fifty ended in another state."}, "notes": ["A learned potential took the relaxation's first steps, and DFT finished it. No distortion of lower symmetry was looked for, except any that an order of spins or orbitals brings, so the crystal may be unstable against one.", "The hull is built from a list of measured and predicted phases of these elements, in the same method. Most of those were relaxed by a learned potential and then loosely by DFT, which in a few left the potential's cell as it was.", "In our tests the cohesive energies of 22 transition metals missed by 0.4 eV per atom on average, and a compound carries its elements' errors in proportion.", "The states at the Fermi level are averaged over about 0.1 eV.", "Our list of phases has no other structure of this formula, so none was compared."], "structure": {"cell": {"a": 6.45, "c": 17.607}, "sites": [["Ba", "6c", 0, 0, 0.2832], ["Pd", "18h", 0.1407, 0.8593, 0.1147], ["Zn", "3a", 0, 0, 0], ["P", "3b", 0, 0, 0.5]], "relaxed_in": "r²SCAN", "before_relaxation": {"source": "a calculated one from the Alexandria database", "space_group": "C2/m", "cell": {"a": 11.435, "b": 6.236, "c": 7.349, "beta": 123.69}, "sites": [["Ba", "4i", 0.2782, 0, 0.8374], ["Pd", "4i", 0.2543, 0, 0.346], ["Pd", "8j", 0.0393, 0.2195, 0.3318], ["Zn", "2a", 0, 0, 0], ["P", "2d", 0, 0.5, 0.5]]}}, "values": {"formation_energy_eV_per_atom": -0.676, "energy_above_hull_meV_per_atom": 57, "cohesive_energy_eV_per_atom": 4.03, "band_gap_eV": 0.0, "states_at_fermi_level_per_eV_per_atom": 0.74, "unenhanced_sommerfeld_coefficient_mJ_per_K2_per_mol_of_atoms": 1.75, "density_g_per_cm3": 7.93, "volume_Å3_per_atom": 21.14, "magnetic_order": "none", "dimensions_of_bonding": 3, "is_polar": false, "nearest_neighbours_Å": {"Pd–P": 2.34, "Pd–Zn": 2.56, "Ba–Pd": 3.36}, "neighbours": {"Ba": "12 Pd (3 at 3.36, 6 at 3.43 and 3 at 3.61 Å), 1 P at 3.82 Å, 3 Zn at 3.83 Å and 3 Ba at 4.12 Å [3 more P at 4.25 Å]", "Pd": "1 P at 2.34 Å, 1 Zn at 2.56 Å, 4 Pd (2 at 2.72 and 2 at 2.82 Å) and 4 Ba (1 at 3.36, 2 at 3.43 and 1 at 3.61 Å)", "Zn": "6 Pd at 2.56 Å and 6 Ba at 3.83 Å [icosahedron]", "P": "6 Pd at 2.34 Å and 2 Ba at 3.82 Å [distorted PPd₆Ba₂ cube]"}, "lowest_mixture_of_other_formulas": [{"formula": "BaPd3P", "space_group": "I4_1md", "share_of_atoms": 0.5, "formation_energy_eV_per_atom": -0.837, "structure_is_from": "OQMD"}, {"formula": "BaPd2", "space_group": "Fd-3m", "share_of_atoms": 0.3, "formation_energy_eV_per_atom": -0.648, "structure_is_from": "the Materials Project"}, {"formula": "PdZn", "space_group": "P4/mmm", "share_of_atoms": 0.2, "formation_energy_eV_per_atom": -0.596, "structure_is_from": "the Materials Project"}], "energy_above_that_mixture_meV_per_atom": 57}, "notes_on_the_results": {"notes": ["The crystal's relaxation began in space group C2/m with 10 atoms in the primitive cell, and ended within 0.03 Å of the higher symmetry of space group R-3m.", "Without a learned potential's first steps, DFT ends in a similar structure, which isn't clearly lower.", "The formation energy is relative to bcc Ba, fcc Pd (ferromagnetic in r²SCAN, unlike the real metal; the moments lower that metal by about 10 meV per Pd atom), hcp Zn and black P (measured enthalpies usually start from red P or else from white P, which lies higher).", "No lower state came from starting with parallel or opposed spins."]}, "run_times": {"relaxation_and_ground_state": ["The learned potential PET-MAD, first guess at the structure, which DFT may not use (10 atoms): 15 s on 4 vCPUs (AMD EPYC).", "r²SCAN single point, 5 runs (10 atoms): from 13 s (144 k-points, light settings) to 17 s (48 k-points, spin-polarised) on 4 vCPUs (AMD EPYC), summing to 73 s.", "r²SCAN single point, 12 runs: from 10 s to 29 s (both of those: 10 atoms, 144 k-points, spin-polarised, light settings) on 16 vCPUs, summing to 2.9 min.", "r²SCAN relaxation, 4 runs (10 atoms): from 9 s (72 k-points, 4 steps) to 25 s (180 k-points, 9 steps) on 16 vCPUs (AMD EPYC), summing to 68 s.", "r²SCAN single point with band energies (10 atoms, 6×6×6 k-mesh, bands at 282 k-points): 17 s on 16 vCPUs (AMD EPYC).", "Together these used 75 vCPU-minutes."]}}